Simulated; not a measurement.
{"formula": "InAl3N4", "space_group": "Cm", "property": "dielectric response", "method": {"name": "r²SCAN perturbation theory, at 0 K", "program": "dft", "known_error": "In our tests against measurements, in r²SCAN, electronic permittivities of main-group and closed-shell compounds were typically 4% too high (65 crystals), and static ones under 20 were 4% off (85, mostly measured at room temperature)."}, "notes": ["The indices and the reflectance, at normal incidence, hold well below the gap and above the vibrations, and the polarisability is by Clausius and Mossotti's relation. A single permittivity is a mean over directions, and the single index and the reflectance follow from the mean electronic permittivity. The principal indices are listed lowest first, and the birefringence is their spread.", "Tensors have x along a and y in the plane of a and b, and a Born tensor is that of the atom at its site's listed position, with a row for each direction of the field. An element's sites are numbered in the structure's order.", "The listed frequencies are harmonic, at Γ and transverse, with each degenerate set given once. Stability away from Γ wasn't calculated.", "The static permittivity is for a cell that keeps its shape, so it leaves out any part from a piezoelectric strain.", "The remaining notes are on the crystal's structure and ground state.", "The gap in r²SCAN is typically 20 to 30% too narrow, by our tests."], "structure": {"cell": {"a": 11.774, "b": 3.202, "c": 5.575, "beta": 117.84}, "sites": [["In", "2a", 0, 0, 0], ["Al", "2a", 0.2443, 0, 0.5813], ["Al", "2a", 0.4968, 0, 0.5036], ["Al", "2a", 0.7546, 0, 0.0932], ["N", "2a", 0.2037, 0, 0.2049], ["N", "2a", 0.4232, 0, 0.734], ["N", "2a", 0.6861, 0, 0.6944], ["N", "2a", 0.9375, 0, 0.2983]], "relaxed_in": "r²SCAN", "starting_structure": "an ordered model of a disordered alloy, made by putting other elements into a structure from the Materials Project or the Crystallography Open Database and relaxing it with the learned potential PET-OMat"}, "values": {"static_permittivity": 9.1, "electronic_permittivity": 4.81, "ionic_permittivity": 4.29, "refractive_index": 2.19, "principal_refractive_indices": [2.165, 2.184, 2.232], "birefringence": 0.067, "reflectance_below_the_gap": 0.14, "electronic_polarisability_Å3_per_formula_unit": 12.4, "static_permittivity_tensor": [[9.43, 0, 0.45], [0, 8.75, 0], [0.45, 0, 9.13]], "electronic_permittivity_tensor": [[4.89, 0, 0.1], [0, 4.69, 0], [0.1, 0, 4.87]], "born_charges_e": [{"site": "In", "mean": 2.64, "tensor": [[2.67, 0, -0.02], [0, 2.69, 0], [0.05, 0, 2.57]]}, {"site": "Al1", "mean": 2.64, "tensor": [[2.78, 0, 0.12], [0, 2.49, 0], [0.18, 0, 2.66]]}, {"site": "Al2", "mean": 2.63, "tensor": [[2.62, 0, 0.05], [0, 2.55, 0], [-0.01, 0, 2.72]]}, {"site": "Al3", "mean": 2.61, "tensor": [[2.7, 0, 0.07], [0, 2.58, 0], [0.05, 0, 2.54]]}, {"site": "N1", "mean": -2.61, "tensor": [[-2.68, 0, -0.01], [0, -2.56, 0], [0.02, 0, -2.59]]}, {"site": "N2", "mean": -2.67, "tensor": [[-2.78, 0, -0.03], [0, -2.62, 0], [-0.06, 0, -2.63]]}, {"site": "N3", "mean": -2.58, "tensor": [[-2.59, 0, -0.06], [0, -2.53, 0], [-0.12, 0, -2.61]]}, {"site": "N4", "mean": -2.66, "tensor": [[-2.73, 0, -0.13], [0, -2.6, 0], [-0.1, 0, -2.65]]}], "infrared_active_frequencies_cm-1": [139, 165, 184, 261, 276, 294, 454, 458, 508, 559, 571, 584, 587, 605, 623, 637, 646, 654, 685, 722, 742], "permittivity_that_each_adds": [0.06, 0.04, 0.03, 0.01, 0.0, 0.01, 0.23, 0.13, 0.02, 0.19, 0.4, 0.72, 0.48, 0.57, 0.37, 0.56, 0.03, 0.24, 0.03, 0.03, 0.14], "other_optical_frequencies_cm-1": [], "highest_polar_longitudinal_frequency_cm-1": 851}, "ground_state": {"method": "r²SCAN", "program": "dft", "energy_above_hull_meV_per_atom": 85, "magnetic_order": "none"}, "notes_on_the_results": {"notes": ["Of the 4.29 that the ions add to the mean permittivity, 0.72 comes from the vibration at 584 cm⁻¹ (kinetic energy 72% N and 28% Al), 0.57 from that at 605 cm⁻¹ (73% N and 25% Al) and 0.56 from that at 637 cm⁻¹ (66% N and 33% Al). The lowest vibration that adds 0.1 or more is at 454 cm⁻¹ (69% Al, 18% N and 13% In), and adds 0.23. The polar vibrations' mean frequency, weighted by what each adds and taken over inverse squares, is 562 cm⁻¹. That leaves out those under 184 cm⁻¹, which together add only 0.10.", "The lowest optical vibration's kinetic energy is 46% In, 34% Al and 20% N, and the highest one's 86% N and 14% Al."]}, "run_times": {"this_property": ["r²SCAN DFPT Γ-point phonons, permittivity and Born charges with their ground state (8 atoms, 160 k-points, further k-points of its own for the field's response): 17 s on 16 vCPUs (AMD EPYC)."]}}